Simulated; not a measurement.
{"formula": "La3CuGeSe7", "space_group": "P6_3", "property": "point defect", "of": {"defect": "Al on Ge's site"}, "method": {"name": "r²SCAN+rVV10 supercell at one k-point, searched from several starting structures in PBEsol, corrected for its size, and set against HSE06's band edges", "program": "VASP 6.6.1, with our DFT code for the band edges and the permittivity, and pydefect 0.10.1 for the correction", "known_error": "Twenty-four acceptors' levels were 0.26 eV from measured ones on average, and mostly too deep; formation energies were 0.5 eV off for Schottky and Frenkel pairs, nearly all in halides, and a like calculation of neutral oxygen vacancies was 0.8 eV off."}, "notes": ["Charges from +1 to −1 were calculated, in a supercell of 48 atoms whose images lie 10.7 Å apart. There, at one mean-value k-point, away from Γ, VASP relaxed ten defect structures with PBEsol, and then, with r²SCAN+rVV10, the best at each charge that the defect held. A relaxation stops, often at its first step in the second functional, once it is predicted to gain under 4 meV more in the first or 8 meV in the second, and that gain is counted. One that runs out of steps may have up to 50 meV left. The size correction (after Kumagai and Oba) uses a static permittivity of 15.0 to 16.9 by axis.", "Only the nearest neighbours are listed, so longer bonds may be left out.", "The remaining notes are on the crystal's structure and ground state.", "r²SCAN+rVV10 puts Cu's and Ag's filled d levels too high, so such a compound's gap is typically 0.6 to 1.1 eV too narrow, and can close."], "caution": "Some of these results are doubtful; see the notes after them.", "structure": {"cell": {"a": 10.718, "c": 6.154}, "sites": [["La", "6c", 0.1306, 0.3562, 0], ["Cu", "2a", 0, 0, 0.0274], ["Ge", "2b", "1/3", "2/3", 0.4147], ["Se", "2b", "1/3", "2/3", 0.7924], ["Se", "6c", 0.0926, 0.2524, 0.5165], ["Se", "6c", 0.1006, 0.5797, 0.2644]], "relaxed_in": "r²SCAN+rVV10", "starting_structure": "a measured one from the Crystallography Open Database"}, "values": {"host_band_gap_eV": 2.15, "stable_charges": [0, -1], "transition_levels": [{"charges": "0/-1", "above_valence_band_eV": 0.05, "below_conduction_band_eV": 2.09, "kind": "shallow acceptor"}], "formation_energy_with_fermi_level_at_valence_band_top_eV": {"+1": 0.91, "0": 0.49, "-1": 0.55}, "formation_energy_with_fermi_level_in_mid_gap_eV": -0.53, "growth_for_these_energies": {"favours_the_defect": "most", "chemical_potentials_from_elements_at_0_K_eV": {"Al": -1.97, "Ge": -0.79}, "in_equilibrium_with": ["solid La₁₀Se₁₉ from the Materials Project", "solid CuAlSe₂ from the Materials Project", "solid La₉Al₅Se₂₁ from the Materials Project", "solid LaCuSe₂ from the Materials Project"]}}, "ground_state": {"method": "r²SCAN+rVV10", "program": "our DFT code", "energy_above_hull_meV_per_atom": 0, "magnetic_order": "none"}, "notes_on_the_results": {"notes": ["Aligned by the mean electrostatic potential, HSE06's valence-band top lies 0.34 eV below r²SCAN+rVV10's, and its conduction-band bottom 0.27 eV above r²SCAN+rVV10's, whose gap is 1.54 eV with the supercell's settings. Unless it is said below, a deep level stays put while those edges move, so its depth changes by that edge's shift.", "The level (0/−1) is shallow: no deeper state of its hole was found by a search that began in PBEsol, and a hydrogen-like model with a calculated band mass of 0.95 free-electron masses binds it by roughly 0.053 eV. No positive state was found to be stable in the gap (though the crossing (+1/−1) lies only 0.18 eV inside the valence band).", "At a charge of −1, it has 4 Se at 2.33 to 2.39 Å, where Ge had 4 Se at 2.32 to 2.37 Å.", "At a charge of +1 it or the atoms near it can rearrange, but the best such structure that was found misses being stable by 0.41 eV where it comes nearest: it has 4 Se at 2.30 to 2.55 Å, where Ge had 4 Se at 2.32 to 2.37 Å, and lies 0.5 Å off the site, and one Se atom has moved 1.1 Å off its site, and two Se have formed a bond of 2.51 Å.", "Much of the conduction-band bottom lies on La, whose 4f levels r²SCAN+rVV10 misplaces, so the defect's levels are less sure than usual.", "With the Fermi level less than 1.60 eV below the conduction-band bottom its energy is below zero, so it would form until it had pushed the Fermi level back."]}, "run_times": {"this_property": ["Our DFT code, r²SCAN single point (24 atoms, 36 k-points): 44 s on 4 vCPUs (AMD EPYC).", "Our DFT code, r²SCAN single point (24 atoms, 96 k-points): 24 s on 16 vCPUs (AMD EPYC).", "Our DFT code, r²SCAN single point with band energies, 2 runs (24 atoms, 36 k-points): 26 s (bands at 18 k-points) and 40 s (bands at 38 k-points) on 16 vCPUs (AMD EPYC).", "Our DFT code, HSE06 single point with band energies (24 atoms, 36 k-points, bands at 4 k-points): 9.7 min on 32 vCPUs (AMD EPYC).", "Our DFT code, r²SCAN single point with band energies (24 atoms, 45 k-points, bands at 4 k-points): 46 s on 4 vCPUs (AMD EPYC).", "Our DFT code, r²SCAN DFPT Γ-point phonons, permittivity and Born charges with their ground state (24 atoms, 45 k-points, further k-points of its own for the field's response): 3.2 min on 16 vCPUs (AMD EPYC).", "pydefect, finite-size charge corrections, 10 runs: 2 to 3 s each on 4 vCPUs, summing to 22 s.", "Its runs, timed or not, include those on the perfect crystal, and any on an element, but not those behind its hull of competing phases."]}}